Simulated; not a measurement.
{"formula": "Sc4MnRh5", "space_group": "P4/mmm", "property": "relaxed structure and formation energy", "method": {"name": "r²SCAN", "program": "dft", "known_error": "On magnetic metals in our tests, it missed measured formation enthalpies by 0.08 eV per atom and volumes by 2% on average. Its competing phases and elements may have used any of our builds. Put on one zero, their energies agreed within 0.13 meV per atom in nine of ten, but about one magnetic run in fifty ended in another state."}, "notes": ["A learned potential took the relaxation's first steps, and DFT finished it. No distortion of lower symmetry was looked for, except any that an order of spins or orbitals brings, so the crystal may be unstable against one.", "The hull is built from a list of measured and predicted phases of these elements, in the same method. Most of those were relaxed by a learned potential and then loosely by DFT, which in a few left the potential's cell as it was.", "In our tests the cohesive energies of 22 transition metals missed by 0.4 eV per atom on average, and a compound carries its elements' errors in proportion.", "The states at the Fermi level are averaged over about 0.1 eV.", "A label such as Sc1 counts that element's sites, in the structure's order.", "The formation energy is relative to hcp Sc (ferromagnetic in r²SCAN, unlike the real metal; the moments lower that metal by about 40 meV per Sc atom), antiferromagnetic δ-Mn (lower in r²SCAN than its usual form) and fcc Rh.", "Our list of phases has no other structure of this formula, so none was compared.", "r²SCAN can give a metal moments that are too large, or that the real one lacks, and can choose the wrong order."], "structure": {"cell": {"a": 3.189, "c": 15.769}, "sites": [["Sc", "2g", 0, 0, 0.1915], ["Sc", "2g", 0, 0, 0.3972], ["Mn", "1a", 0, 0, 0], ["Rh", "1d", 0.5, 0.5, 0.5], ["Rh", "2h", 0.5, 0.5, 0.0944], ["Rh", "2h", 0.5, 0.5, 0.2964]], "relaxed_in": "r²SCAN", "before_relaxation": {"source": "a calculated one from the Alexandria database", "space_group": "P4/mmm", "cell": {"a": 3.203, "c": 15.875}, "sites": [["Sc", "2g", 0, 0, 0.1913], ["Sc", "2g", 0, 0, 0.3971], ["Mn", "1a", 0, 0, 0], ["Rh", "1d", 0.5, 0.5, 0.5], ["Rh", "2h", 0.5, 0.5, 0.0935], ["Rh", "2h", 0.5, 0.5, 0.296]]}}, "values": {"formation_energy_eV_per_atom": -0.953, "energy_above_hull_meV_per_atom": 20, "cohesive_energy_eV_per_atom": 5.61, "band_gap_eV": 0.0, "states_at_fermi_level_per_eV_per_atom": 0.24, "unenhanced_sommerfeld_coefficient_mJ_per_K2_per_mol_of_atoms": 0.56, "density_g_per_cm3": 7.76, "volume_Å3_per_atom": 16.04, "magnetic_order": "ferromagnetic", "kind_of_order_is_decided_in_this_method": true, "net_moment_μB_per_formula_unit": 4.64, "dimensions_of_bonding": 3, "is_polar": false, "nearest_neighbours_Å": {"Mn–Rh": 2.7, "Sc–Rh": 2.73}, "neighbours": {"Sc1": "8 Rh (4 at 2.73 and 4 at 2.80 Å), 1 Mn at 3.02 Å and 5 Sc (4 at 3.19 and 1 at 3.24 Å)", "Sc2": "8 Rh (4 at 2.76 and 4 at 2.78 Å) and 6 Sc (4 at 3.19 and 2 at 3.24 Å)", "Mn": "8 Rh at 2.70 Å and 2 Sc at 3.02 Å", "Rh1": "8 Sc at 2.78 Å and 6 Rh (4 at 3.19 and 2 at 3.21 Å)", "Rh2": "4 Mn at 2.70 Å, 4 Sc at 2.73 Å and 6 Rh (1 at 2.98 and 5 at 3.19 Å)", "Rh3": "8 Sc (4 at 2.76 and 4 at 2.80 Å) and 6 Rh (5 at 3.19 and 1 at 3.21 Å)"}, "shortest_distances_of_other_pairs_Å": {"Mn–Mn": 3.19}, "lowest_mixture_of_other_formulas": [{"formula": "Sc2MnRh3", "space_group": "P-3m1", "share_of_atoms": 0.6, "formation_energy_eV_per_atom": -0.905, "structure_is_by_analogy": true}, {"formula": "ScRh", "space_group": "Pm-3m", "share_of_atoms": 0.4, "formation_energy_eV_per_atom": -1.075, "structure_is_from": "the Materials Project"}], "energy_above_that_mixture_meV_per_atom": 20}, "notes_on_the_results": {"notes": ["Its electrons could fill whole bands, but these overlap the next by at least 1.66 eV."]}, "run_times": {"relaxation_and_ground_state": ["The learned potential PET-OMat, first guess at the structure, which DFT may not use (10 atoms): 12 s on 4 vCPUs (AMD EPYC).", "r²SCAN single point, 4 runs (10 atoms, spin-polarised): from 10 s (50 k-points) to 18 s (432 k-points, light settings) on 4 vCPUs (AMD EPYC), summing to 64 s.", "r²SCAN single point, 9 runs (spin-polarised): from 13 s (20 atoms, 144 k-points, light settings) to 53 s (40 atoms, 108 k-points, light settings) on 16 vCPUs (AMD EPYC), summing to 3.6 min.", "r²SCAN relaxation, 3 runs (spin-polarised): from 15 s (10 atoms, 256 k-points, 5 steps) to 42 s (20 atoms, 288 k-points, 4 steps) on 16 vCPUs (AMD EPYC), summing to 76 s.", "r²SCAN single point with band energies (10 atoms, 576 k-points, bands at 162 k-points, spin-polarised): 17 s on 16 vCPUs (AMD EPYC).", "Together these used 88 vCPU-minutes."]}}